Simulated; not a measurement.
{"formula": "La2ZrS5", "space_group": "Pnma", "property": "Seebeck coefficient against doping and temperature", "of": {"carriers": "electrons"}, "method": {"name": "Boltzmann equation at a constant relaxation time, on r²SCAN's bands with spin–orbit coupling", "program": "The DFT code and BoltzTraP2 26.3.1", "known_error": "In our only tests with gaps over 1 eV in r²SCAN, on three oxides and TiCoSb, whose gaps reach 2.2 eV, it fell short of all 14 measured coefficients, typically by a third. Our checks add no k-points between the lines that a note describes, so a value can occasionally be off by several times what they show, above all where many bands cross near an edge, as in a supercell."}, "notes": ["Each mass is that of one parabolic band with as many electrons and the same conductivity or Seebeck coefficient.", "The values without an axis are for grains of all orientations side by side.", "While one sign of carrier conducts, the coefficient depends on how the relaxation time changes with energy, and not on its length. The second set of values has scattering in proportion to the density of states, which in doped crystals missed measurements by more, nearly always falling short, and sometimes had the wrong sign.", "The highest power factor is sought among the dopings of 10¹⁷ to 10²¹ per cm³ that give the coefficient the carriers' own sign, and leave the Fermi level within 0.5 eV of the gap.", "Doping only moves the Fermi level in the static crystal's bands, which is crude at 10²¹ per cm³. Phonon drag and polarons are left out, and whether the crystal can be so doped or so heated isn't calculated.", "The remaining notes are on the crystal's structure and ground state.", "The gap in r²SCAN is typically 20 to 30% too narrow, by our tests."], "structure": {"cell": {"a": 11.599, "b": 8.224, "c": 7.445}, "sites": [["La", "8d", 0.1724, 0.0013, 0.0529], ["Zr", "4c", 0.0093, 0.25, 0.5729], ["S", "4c", 0.0046, 0.25, 0.9417], ["S", "4c", 0.19, 0.25, 0.3576], ["S", "4c", 0.2932, 0.25, 0.8368], ["S", "8d", 0.0762, 0.5339, 0.6739]], "relaxed_in": "r²SCAN", "starting_structure": "a measured one from the Crystallography Open Database"}, "values": {"net_doping_per_cm3": [1e+18, 1e+19, 1e+20, 1e+21], "seebeck_coefficient_microvolt_per_K": {"300 K": [-470, -275, -109, -27], "600 K": [-564, -367, -182, -56], "900 K": [-623, -426, -235, -86]}, "seebeck_coefficient_with_scattering_by_density_of_states_microvolt_per_K": {"300 K": [-420, -228, -72, 13], "600 K": [-508, -312, -130, 10], "900 K": [-560, -363, -173, -10]}, "seebeck_coefficient_by_axis_microvolt_per_K": {"a": {"300 K": [-469, -274, -108, null], "600 K": [-562, -365, -179, null], "900 K": [-615, -417, -225, null]}, "b": {"300 K": [-470, -276, -109, -34], "600 K": [-567, -370, -186, -74], "900 K": [-632, -435, -246, -106]}, "c": {"300 K": [-470, -276, -108, -23], "600 K": [-563, -366, -180, -47], "900 K": [-618, -421, -229, -74]}}, "conductivity_over_relaxation_time_1e18_per_ohm_m_s": {"300 K": [0.033, 0.33, 3.1, 23], "600 K": [0.031, 0.3, 2.9, 20], "900 K": [0.027, 0.27, 2.5, 17]}, "conductivity_over_relaxation_time_by_axis_1e18_per_ohm_m_s": {"a": {"300 K": [0.026, 0.26, 2.5, null], "600 K": [0.024, 0.24, 2.3, null], "900 K": [0.021, 0.2, 1.9, null]}, "b": {"300 K": [0.039, 0.39, 3.7, 30], "600 K": [0.037, 0.36, 3.5, 28], "900 K": [0.033, 0.33, 3.2, 24]}, "c": {"300 K": [0.033, 0.33, 3.2, 22], "600 K": [0.031, 0.31, 3.0, 19], "900 K": [0.027, 0.27, 2.5, 16]}}, "undoped_seebeck_coefficient_microvolt_per_K": {"600 K": 113, "900 K": 52}, "undoped_seebeck_coefficient_with_scattering_by_density_of_states_microvolt_per_K": {"600 K": 308, "900 K": 119}, "undoped_seebeck_coefficient_by_axis_microvolt_per_K": {"a": {"600 K": null, "900 K": null}, "b": {"600 K": 85, "900 K": 48}, "c": {"600 K": 273, "900 K": 148}}, "undoped_conductivity_over_relaxation_time_1e18_per_ohm_m_s": {"600 K": 3.8e-06, "900 K": 0.00067}, "undoped_conductivity_over_relaxation_time_by_axis_1e18_per_ohm_m_s": {"a": {"600 K": 2.6e-06, "900 K": 0.00045}, "b": {"600 K": 4.5e-06, "900 K": 0.00082}, "c": {"600 K": 4.5e-06, "900 K": 0.00075}}, "undoped_carriers_of_each_sign_per_cm3": {"600 K": 57000000000000.0, "900 K": 1.2e+16}, "fermi_level_above_the_conduction_band_bottom_eV": {"300 K": [-0.08, -0.01, 0.08, 0.35], "600 K": [-0.21, -0.09, 0.06, 0.32], "900 K": [-0.37, -0.19, 0.0, 0.28]}, "conductivity_mass_in_electron_masses": {"300 K": [0.86, 0.86, 0.9, 1.2], "600 K": [0.92, 0.93, 0.96, 1.4], "900 K": [1.1, 1.1, 1.1, 1.6]}, "seebeck_mass_in_electron_masses": {"300 K": [0.83, 0.84, 0.86, 0.89], "600 K": [0.87, 0.87, 0.89, 0.95], "900 K": [0.91, 0.91, 0.93, 1.0]}, "highest_power_factor_over_relaxation_time_1e10_W_per_m_K2_s": {"300 K": 3.8, "600 K": 10, "900 K": 17}, "doping_at_that_power_factor_per_cm3": {"300 K": 7e+19, "600 K": 2e+20, "900 K": 3e+20}, "seebeck_coefficient_at_that_power_factor_microvolt_per_K": {"300 K": -132, "600 K": -138, "900 K": -154}, "gap_of_these_bands_eV": 1.41}, "ground_state": {"method": "r²SCAN", "program": "dft", "energy_above_hull_meV_per_atom": 0, "magnetic_order": "none"}, "notes_on_the_results": {"notes": ["The bands have a gap of 1.41 eV, against a gap of 1.42 eV without spin–orbit coupling. r²SCAN puts empty f bands too low and filled ones too high, so these results would be unreliable if the narrow f bands of La lay near a band edge, which this calculation doesn't tell.", "Within 0.3 eV of their bottom, the conduction bands have minima at Γ (one valley).", "The sums count the calculated bands' states within 1.2 eV of the band edges, with BoltzTraP2's limit on the Fermi function's argument (fd._FD_XMAX) set to 60. For the second set, our script finds the mean squared velocity at each energy in bins of 0.005 meV, on up to eight randomly shifted k-meshes.", "BoltzTraP2 interpolated the bands from 227 k-points that symmetry leaves distinct, and misses further points near the edges by about 1 meV. The crystal's lattice planes lie up to 11.6 Å apart, so each k-point near a band edge was put on a line of 12 across the zone, at right angles to those planes. As a check, the sums were repeated with lines of half as many, and with a Fourier series that is smoother from one line to the next, each time with other random shifts. That changes the given tables of Seebeck coefficients and conductivities by 5% or less, with a coefficient's size taken as at least 86 μV/K and at most 500. Any that it changes by over 5%, or doesn't give, is null, as is an axis's coefficient wherever its conductivity is. So is any mass or power factor that rests on one, or itself changes by over 10%, or whose best doping isn't settled.", "The undoped values hang on the gap, and the coefficient above all on the assumption that electrons and holes have the same relaxation time. At 600 and 900 K they hold only for a perfect crystal, since a real one's defects can outnumber so few carriers. At 300 K so few carriers cross the gap that they aren't given."]}, "run_times": {"this_property": ["r²SCAN+SOC single point with band energies, 3 runs (32 atoms, 18 k-points): from 57 s (bands at 20 k-points) to 98 s (bands at 68 k-points) on 16 vCPUs, summing to 4.0 min.", "r²SCAN+SOC single point with band energies (32 atoms, 18 k-points, bands at 144 k-points): 11 min on 16 vCPUs (Intel Xeon).", "BoltzTraP2, band interpolation and Boltzmann transport, 3 runs (32 atoms, 24 bands): from 14 s (143 irreducible k-points) to 16 s (227 irreducible k-points) on 4 vCPUs (AMD EPYC), summing to 46 s.", "BoltzTraP2, band interpolation and search for valleys (32 atoms, 24 bands, 89 irreducible k-points): 2 s on 4 vCPUs (AMD EPYC).", "Together these used 4.0 vCPU-hours."]}}